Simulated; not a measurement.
{"formula": "BaMo(PO4)2", "space_group": "C2/m", "property": "Bader charges", "method": {"name": "r²SCAN+U (U = 2.7 eV on Mo), with Bader's analysis of the density", "program": "our DFT code", "known_error": "In our tests on over 100 crystals, our DFT code's and VASP's mean charges of an element differed by 0.01 e in the median, and by about 0.3 e at most, in perchlorates, where our DFT code's match a calculation with all the electrons."}, "notes": ["Sites are numbered by element in the order of the structure's list, and are given only where an element's atoms differ by 0.05 e or more.", "A Bader charge is not an oxidation state: in a salt it's usually smaller, and in an alloy it also counts how the atoms share the space.", "Our own script averages the atoms' charges, and gives any maximum of the density on a bond between two like atoms of a non-metal or metalloid to those atoms.", "The remaining notes are on the crystal's structure and ground state.", "The gap in r²SCAN+U may be too narrow, but a U on Mo or W can also open a gap in a crystal that is really a metal.", "r²SCAN+U can choose the wrong magnetic order, or give one to a crystal that really has none."], "structure": {"cell": {"a": 8.18, "b": 5.314, "c": 7.854, "beta": 95.15}, "sites": [["Ba", "2a", 0, 0, 0], ["Mo", "2c", 0, 0, 0.5], ["P", "4i", 0.3725, 0, 0.7104], ["O", "4i", 0.2378, 0, 0.5592], ["O", "4i", 0.3125, 0, 0.8868], ["O", "8j", 0.0218, 0.2619, 0.3102]], "relaxed_in": "r²SCAN+U (U = 2.7 eV on Mo)", "starting_structure": "a measured one from the Crystallography Open Database"}, "values": {"mean_charges_e": {"Ba": 1.72, "Mo": 2.51, "P": 3.88, "O": -1.5}, "charges_of_unlike_sites_e": {"O1": -1.44, "O2": -1.57, "O3": -1.5}, "mean_basin_volumes_Å3": {"Ba": 25.2, "Mo": 10.5, "P": 2.8, "O": 15.7}}, "ground_state": {"method": "r²SCAN+U", "program": "our DFT code", "energy_above_hull_meV_per_atom": 0, "magnetic_order": "antiferromagnetic"}, "run_times": {"this_property": ["Our DFT code, r²SCAN+U single point with Bader charges (24 atoms, 120 k-points, spin-polarised): 47 s on 16 vCPUs (AMD EPYC)."]}}